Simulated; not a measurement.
{"what": "the Si 2p and O 1s XPS lines at a defect", "defect": "a vacancy of O", "place": "4.6 Å into the amorphous SiO₂ from interface 1, the Si face, (0001), of 4H-SiC under nitrided SiO₂", "stack": "nitrided SiO₂ on the polar faces of 4H-SiC", "series": ["XPS lines: the O vacancy in a stack of nitrided SiO₂ on the polar faces of 4H-SiC, by its depth at interface 1, the Si face, (0001), of 4H-SiC under nitrided SiO₂"], "model": "The clean cell has 283 atoms and is 11.1 × 11.1 Å in the plane. It repeats 15 Å of 4H-SiC and 12 Å of amorphous SiO₂, with no vacuum. In the plane the 4H-SiC has r²SCAN's lattice constant (a = 3.078 Å). The film is one small, fully bonded network of about 2.3 g/cm³, which stands in for the glass. It has five N atoms near interface 1, but its band edges and permittivity are taken as the pure oxide's. Interface 1 has six Si–O and five Si–N bonds to the film, with one C adatom on three Si. Interface 2 has three C–Si and three C–O bonds to the film, with eight threefold N atoms in place of C. The cell is one of 48 networks that were annealed by switching bonds under a model of springs, with three H atoms on chosen sorts of site. The learned potential PET-MAD relaxed the lowest, and r²SCAN chose among eight for a low energy, a clean gap, a small field in the channel and a usual density. The cell was aged until 47 anneals and pushes with PET-MAD proposed nothing that r²SCAN put 0.01 eV lower. r²SCAN then relaxed its atoms and its period. A real interface has many local structures, and this is only one.", "method": "XPS binding energies by ΔSCF in VASP 6.6.1, with plane waves to 420 eV and PAW potentials, in the screened hybrid HSE06, the meta-GGA r²SCAN and the GGA PBEsol, each self-consistent. A binding energy is the total energy with one core electron taken from one atom, less the ground state's, with the atoms held. The valence electrons relax about the hole. The hole is spherical and has no spin, and the other core electrons are frozen, so there are no multiplets, spin–orbit splittings, satellites or widths. The structures were relaxed beforehand in our DFT code's HSE06. The runs have the one k-point (¼, ¼, ¼). The electron leaves the cell, and the hole's periodic images are removed by this study's own solution of Komsa and Pasquarello's model, with the layers' calculated optical permittivities. That leaves a lone hole at its nearest interface, with the thick layer on each side going on for ever, and with any layer of under 8.5 Å between them as it is. No layer has free carriers. The defect has the lowest form that a search found near its site, from starts that were built by rule or proposed by learned potentials. It's named as it was built, and its bonds show what it became. Only a few of the added and near atoms have a hole. Most near ones were picked for a bond to an added atom or for the largest change of their potential in our DFT code, so they aren't typical. Each charge has the spin that a search for lower electronic states found in our DFT code, and keeps it with the hole. Of the charges that stayed at the defect, those given are up to three that HSE06 has lowest as the Fermi level crosses the gap of 4H-SiC, with the one at its top, and the neutral one of a bare O vacancy. None under −4 was tried, and those over +4 only for some impurities and added protons. The defect's own images are removed by that model too, with static permittivities, and its cell is lined up with the clean stack at the far atoms. The PAW files are C, H, N, O and Si_GW. VASP's warning from BRMIX comes once, as a charged cell's run starts from neutral atoms' densities, and is harmless there. Where mixing didn't settle, a run went on by direct minimisation, and any error from FEXCP is that first try's.", "known_errors": "Against measurements, this study's HSE06 values (r²SCAN's at metals) were off on average by 0.32 eV (28.4%) in 55 shifts of atoms at interfaces or defects (with the right sign in 50 of the 51 of 0.3 eV or more), 0.33 eV (12.1%) in 16 shifts between layers (with the right sign in 16 of the 16 of 0.3 eV or more) and 0.42 eV (42% of a typical shift of 1 eV) in 38 lines counted from another element's or from a metal's Fermi level. Our marks are 25% with nine right signs in ten for each of the first two groups, and 0.5 eV for the third. By those, the first misses. Without GeO₂'s values, whose miss led us to change Ge's PAW file, the first group was 0.29 eV (26.6%) off, and the first misses. 49 more measured values have no calculated one. A measured peak's assignment to a bonding is itself often inferred, and some were measured on another shell, as Ga's and Ge's 3d. Of the shifts in the first two groups, Si's 36 were 0.20 eV (10.8%) off; O's 12 were 0.50 eV (32.1%) off. As a test of the frozen core, HSE06's shifts between gas molecules were set against all-electron ΔSCF in PySCF: Si 2p was, on average over 5 shifts, 0.26 eV (12%) too large; O 1s was, on average over 15 shifts, 0.02 eV (1%) off. In r²SCAN, a cell of twice the area moved six shifts in three clean stacks by up to 0.04 eV (4% of a shift of 1 eV), and a 4 × 4 mesh of k-points by up to 0.01. A shift between two layers includes this model's interface dipole. Its error can only be judged from the band offsets, which have the functional's own error too. Over this study's defects the size checks average 0.02, 0.03 and 0.07 eV at charges 0, ±1 and ±2 (about 9, 3 and 6% of the initial-state changes), though far-reaching forms have none. At ±3 and ±4, where few have one, the correction for the defect's images averages 0.4 eV (25%). No higher charge has one, so those are the least sure. ", "conventions": "A shift is positive where the binding energy is higher, and counts from a layer's mean line in the clean stack: Si 2p from that of the 4H-SiC and O 1s from that of the amorphous SiO₂. A mean line is that of the layer's regular inner atoms, with their mean initial state and the mean screening of up to three of them. A shift's initial-state part is that of the core's Kohn–Sham level in the ground state, and its final-state part is the rest, which comes from how the hole is screened. Each binding energy is calculated as a difference from the same line in a gas, and put on an absolute scale by the measured Si 2p at 107.3 eV in SiH₄ (as given in Ozaki, arXiv:1607.05544, 2016) and O 1s at 539.9 eV in H₂O (as given in Huang, J. Chem. Theory Comput., 20, 7990, 2024). A shift uses no measured value. The valence edge of 4H-SiC is its bulk's, at the layer's middle in the clean stack, in each functional's own bands, and a crystal's includes spin–orbit coupling. Its distance from this cell's last filled level is our DFT code's, with r²SCAN's for PBEsol. A measurement from the Fermi level is higher by that level's height over the edge. An IAO charge is an atom's charge in our DFT code's intrinsic atomic orbitals, in HSE06, without the hole. Atoms keep their numbers in the clean stack. A depth counts from the plane that divides two layers, which an interface's own atoms can lie on either side of. Interface 1 is the Si face, (0001), of 4H-SiC under nitrided SiO₂. Interface 2 is the C face, (000-1), of 4H-SiC under nitrided SiO₂. Added atoms follow the last. A change is an atom's binding energy with the defect, less its own in the clean stack. Places in Å count from the defect's centre, with z across the layers. A size check is what a cell of twice the area, relaxed again, would add to a line's initial-state part, going by the potential at that atom in our DFT code's HSE06. The values don't include it.", "mean_lines_of_the_clean_stack": [{"line": "Si 2p", "layer": "4H-SiC", "inner_atoms": 60, "of_which_a_hole_counts_in_the_mean": 1, "shift_eV": "the zero", "Si 2p binding energy from the valence edge of 4H-SiC, eV": {"HSE06": 99.23, "r²SCAN": 99.57, "PBEsol": 99.78}, "standard_deviation_of_their_initial_state_shifts_in_PBEsol_eV": 0.13, "slope_of_the_layer's_initial_state_shifts_along_z_in_PBEsol_eV_per_nm": -0.12, "part of the line that is screening by the other layers, in the continuum model, eV": 0.04}, {"line": "Si 2p", "layer": "amorphous SiO₂", "inner_atoms": 17, "of_which_a_hole_counts_in_the_mean": 3, "shift_eV": {"HSE06": 2.66, "r²SCAN": 2.72, "PBEsol": 2.51}, "Si 2p binding energy from the valence edge of 4H-SiC, eV": {"HSE06": 101.89, "r²SCAN": 102.29, "PBEsol": 102.29}, "standard_deviation_of_their_initial_state_shifts_in_PBEsol_eV": 0.18, "slope_of_the_layer's_initial_state_shifts_along_z_in_PBEsol_eV_per_nm": -0.11, "part of the line that is screening by the other layers, in the continuum model, eV": -0.16}, {"line": "O 1s", "layer": "amorphous SiO₂", "inner_atoms": 40, "of_which_a_hole_counts_in_the_mean": 3, "shift_eV": "the zero", "O 1s binding energy from the valence edge of 4H-SiC, eV": {"HSE06": 530.86, "r²SCAN": 531.33, "PBEsol": 531.56}, "standard_deviation_of_their_initial_state_shifts_in_PBEsol_eV": 0.13, "slope_of_the_layer's_initial_state_shifts_along_z_in_PBEsol_eV_per_nm": -0.11, "part of the line that is screening by the other layers, in the continuum model, eV": -0.16}], "the_same_atoms_in_the_clean_stack": [{"atom": "Si201", "place": "4.6 Å into the amorphous SiO₂ from interface 1", "bonds_angstrom": {"O258": 1.599, "O266": 1.605, "O260": 1.613, "O272": 1.625}, "iao_charge": 1.85, "Si 2p shift, eV": {"HSE06": 2.66, "r²SCAN": 2.72, "PBEsol": 2.5}, "parts_of_PBEsol's_shift_eV": {"initial_state": 0.98, "final_state": 1.52}}, {"atom": "Si214", "place": "5.0 Å into the amorphous SiO₂ from interface 1", "bonds_angstrom": {"O279": 1.607, "O243": 1.609, "O263": 1.62, "O272": 1.634}, "iao_charge": 1.86, "Si 2p shift, eV": {"HSE06": 2.75, "r²SCAN": 2.81, "PBEsol": 2.59}, "parts_of_PBEsol's_shift_eV": {"initial_state": 1.0, "final_state": 1.59}}, {"atom": "O260", "place": "5.4 Å into the amorphous SiO₂ from interface 1", "bonds_angstrom": {"Si201": 1.613, "Si212": 1.626}, "bond_angles_degrees": [149], "iao_charge": -0.92, "O 1s shift, eV": {"HSE06": 0.0, "r²SCAN": 0.01, "PBEsol": 0.01}, "parts_of_PBEsol's_shift_eV": {"initial_state": 0.03, "final_state": -0.02}}], "with_the_defect": [{"charge": "0", "net_spin_moment_mu_B": 0, "Fermi levels at which our DFT code's HSE06 has it lowest of the charges that stayed at the defect, in eV over the valence edge of 4H-SiC where that layer comes nearest, in a gap of 3.13 eV": [0.0, 3.13], "place": "4.6 Å into the amorphous SiO₂ from interface 1", "new_bonds_angstrom": {"Si201–Si214": 2.57}, "atoms_with_a_hole": [{"atom": "Si201", "which": "1.3 Å from the defect's centre", "place": "4.6 Å into the amorphous SiO₂ from interface 1", "bonds_angstrom": {"O258": 1.613, "O266": 1.624, "O260": 1.638, "Si214": 2.572}, "iao_charge": 1.38, "Si 2p shift, eV": {"HSE06": 2.0, "r²SCAN": 2.0, "PBEsol": 1.88}, "parts_of_PBEsol's_shift_eV": {"initial_state": 0.92, "final_state": 0.96}, "change_eV": {"HSE06": -0.66, "r²SCAN": -0.72, "PBEsol": -0.62}, "parts_of_PBEsol's_change_eV": {"initial_state": -0.06, "final_state": -0.56}, "size_check_eV": 0.03}, {"atom": "Si214", "which": "1.3 Å from the defect's centre", "place": "4.9 Å into the amorphous SiO₂ from interface 1", "bonds_angstrom": {"O279": 1.612, "O243": 1.63, "O263": 1.644, "Si201": 2.572}, "iao_charge": 1.43, "Si 2p shift, eV": {"HSE06": 2.12, "r²SCAN": 2.13, "PBEsol": 2.0}, "parts_of_PBEsol's_shift_eV": {"initial_state": 0.98, "final_state": 1.02}, "change_eV": {"HSE06": -0.63, "r²SCAN": -0.68, "PBEsol": -0.59}, "parts_of_PBEsol's_change_eV": {"initial_state": -0.02, "final_state": -0.57}, "size_check_eV": 0.01}, {"atom": "O260", "which": "2.6 Å from the defect's centre", "place": "5.4 Å into the amorphous SiO₂ from interface 1", "bonds_angstrom": {"Si212": 1.632, "Si201": 1.638}, "bond_angles_degrees": [155], "iao_charge": -0.91, "O 1s shift, eV": {"HSE06": -0.29, "r²SCAN": -0.27, "PBEsol": -0.28}, "parts_of_PBEsol's_shift_eV": {"initial_state": -0.01, "final_state": -0.27}, "change_eV": {"HSE06": -0.29, "r²SCAN": -0.29, "PBEsol": -0.28}, "parts_of_PBEsol's_change_eV": {"initial_state": -0.04, "final_state": -0.24}, "size_check_eV": 0.01}], "near_atoms_angstrom": {"Si214": [-0.43, -1.22, 0.32], "Si201": [1.01, 0.89, -0.03], "O243": [-2.05, -1.21, 0.5], "O279": [0.11, -1.66, 1.78], "O258": [2.41, 0.21, 0.42], "O266": [1.34, 1.43, -1.53], "O263": [-0.01, -2.48, -0.65], "O260": [0.93, 2.29, 0.82], "O225": [-1.61, 2.23, -1.41], "O265": [1.64, 0.1, 2.89], "Si191": [0.61, -1.1, 3.18], "O276": [-1.02, 1.78, 2.88], "Si199": [1.42, 1.45, -3.11], "N188": [-0.2, 1.15, -3.64], "Si190": [-3.56, -1.41, -0.04], "Si209": [3.92, 0.11, -0.06], "Si220": [-1.42, 2.22, -3.03]}, "PBEsol's initial-state changes of the near atoms' lines, with no hole, eV": {"Si214 2p": -0.02, "Si201 2p": -0.06, "O243 1s": 0.09, "O279 1s": -0.06, "O258 1s": -0.03, "O266 1s": 0.0, "O263 1s": 0.02, "O260 1s": -0.04, "O225 1s": 0.07, "O265 1s": -0.06, "Si191 2p": 0.0, "O276 1s": 0.03, "Si199 2p": 0.03, "N188 1s": -0.03, "Si190 2p": 0.08, "Si209 2p": 0.05, "Si220 2p": 0.03}}], "agreement_of_the_functionals_on_the_changes": {"margin": 0.1, "all methods": {"on_each_atom's_sign": {"agree": 3, "disagree": 0}, "on_each_pair's_order": {"agree": 2, "disagree": 0, "too_close_to_tell": 1}}, "r²SCAN against HSE06": {"on_each_atom's_sign": {"agree": 3, "disagree": 0}, "on_each_pair's_order": {"agree": 2, "disagree": 0, "too_close_to_tell": 1}, "mean_difference": -0.0367, "mean_absolute_difference_as_percent_of_the_mean_size": 7.0, "mean_absolute_difference_in_changes_between_atoms_as_percent_of_their_mean_size": 16.2}, "PBEsol against HSE06": {"on_each_atom's_sign": {"agree": 3, "disagree": 0}, "on_each_pair's_order": {"agree": 2, "disagree": 0, "too_close_to_tell": 1}, "mean_difference": 0.03, "mean_absolute_difference_as_percent_of_the_mean_size": 5.7, "mean_absolute_difference_in_changes_between_atoms_as_percent_of_their_mean_size": 8.1}}, "median minutes for one hole on 32 CPUs, with each functional starting from the last one's orbitals": {"PBEsol": 3.2, "r²SCAN": 3.7, "HSE06": 19.5}, "run_times": ["single points of the ground state in VASP, in PBEsol, then r²SCAN, then HSE06, 2 runs (282 to 283 atoms): 2,414 to 2,586 s each on 32 vCPUs (AMD EPYC).", "single points with a core hole in VASP, in PBEsol, then r²SCAN, then HSE06, 13 runs (282 to 283 atoms): 1,193 to 2,024 s each on 32 vCPUs (AMD EPYC, Intel Xeon)."]}